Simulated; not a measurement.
{"formula": "C13H14N2", "space_group": "P-1", "property": "Bader charges", "method": {"name": "r²SCAN+rVV10, with Bader's analysis of the density", "program": "our DFT code", "known_error": "In our tests on over 100 crystals, our DFT code's and VASP's mean charges of an element differed by 0.01 e in the median, and by about 0.3 e at most, in perchlorates, where our DFT code's match a calculation with all the electrons."}, "notes": ["Sites are numbered by element in the order of the structure's list, and are given only where an element's atoms differ by 0.05 e or more.", "A Bader charge is not an oxidation state: in a salt it's usually smaller, and in an alloy it also counts how the atoms share the space.", "Our own script averages the atoms' charges, and gives any maximum of the density on a bond between two like atoms of a non-metal or metalloid to those atoms.", "The remaining notes are on the crystal's structure and ground state.", "In a crystal of molecules, the gap in r²SCAN+rVV10 was typically 35 to 45% narrower than by G₀W₀ in our tests."], "structure": {"cell": {"a": 6.944, "b": 7.361, "c": 10.74, "alpha": 106.84, "beta": 92.35, "gamma": 93.97}, "sites": [["C", "2i", 0.0068, 0.2929, 0.1483], ["C", "2i", 0.0328, 0.2435, 0.92], ["C", "2i", 0.0771, 0.7762, 0.9792], ["C", "2i", 0.1924, 0.3808, 0.167], ["C", "2i", 0.2115, 0.8071, 0.4641], ["C", "2i", 0.2212, 0.3334, 0.948], ["C", "2i", 0.2459, 0.0176, 0.5264], ["C", "2i", 0.2678, 0.1404, 0.449], ["C", "2i", 0.28, 0.8665, 0.0065], ["C", "2i", 0.2635, 0.0943, 0.6614], ["C", "2i", 0.309, 0.3345, 0.5066], ["C", "2i", 0.3044, 0.2903, 0.7202], ["C", "2i", 0.3278, 0.4104, 0.6414], ["H", "2i", 0.0283, 0.8041, 0.1797], ["H", "2i", 0.072, 0.7181, 0.7689], ["H", "2i", 0.0795, 0.771, 0.3999], ["H", "2i", 0.1974, 0.7308, 0.5369], ["H", "2i", 0.2603, 0.4398, 0.2647], ["H", "2i", 0.2547, 0.0827, 0.3435], ["H", "2i", 0.25, 0.0009, 0.7229], ["H", "2i", 0.2805, 1.0193, 0.055], ["H", "2i", 0.3323, 0.7553, 0.4054], ["H", "2i", 0.3284, 0.4294, 0.4469], ["H", "2i", 0.3623, 0.8048, 0.0709], ["H", "2i", 0.3556, 0.8477, 0.9172], ["H", "2i", 0.3613, 0.5621, 0.6866], ["H", "2i", 0.4566, 0.462, 0.8884], ["N", "2i", 0.2999, 0.4013, 0.0711], ["N", "2i", 0.3354, 0.3675, 0.8553]], "relaxed_in": "r²SCAN+rVV10", "starting_structure": "a measured one from the Crystallography Open Database"}, "values": {"mean_charges_e": {"C": 0.13, "H": 0.07, "N": -1.35}, "charges_of_unlike_sites_e": {"C1": -0.03, "C2": -0.02, "C3": 0.0, "C4": 0.54, "C5": -0.02, "C6": 1.03, "C7": 0.0, "C8": -0.04, "C9": -0.02, "C10": -0.04, "C11": -0.04, "C12": 0.41, "C13": -0.05, "H1": 0.05, "H2": 0.04, "H3": 0.04, "H4": 0.01, "H5": 0.04, "H6": 0.04, "H7": 0.04, "H8": 0.04, "H9": 0.03, "H10": 0.04, "H11": 0.04, "H12": 0.01, "H13": 0.04, "H14": 0.5}, "mean_basin_volumes_Å3": {"C": 10.2, "H": 6.6, "N": 14.2}}, "ground_state": {"method": "r²SCAN+rVV10", "program": "our DFT code", "energy_above_hull_meV_per_atom": 135, "magnetic_order": "none"}, "notes_on_the_results": {"notes": ["The basins leave out 3% of the cell, where the density is under 0.001 electrons per bohr³.", "The remaining notes are on the crystal's structure and ground state.", "Its volume ends 7% smaller than in the measured structure from which it began. The calculation leaves out thermal and zero-point expansion."]}, "run_times": {"this_property": ["Our DFT code, r²SCAN+rVV10 single point with Bader charges (58 atoms, 80 k-points): 28 s on 16 vCPUs (AMD EPYC)."]}}